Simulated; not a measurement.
{"formula": "CaGa2O4", "space_group": "Pna2_1", "property": "point defect", "of": {"defect": "Ca on Ga's site", "site": ["Ga", "4a", 0.1517, 0.2399, 0.3458]}, "method": {"name": "r²SCAN supercell at one k-point, searched from several starting structures in PBEsol, relaxed in VASP, given its energies by single points in our DFT code, corrected for its size, and set against HSE06's band edges", "program": "VASP 6.6.1 for the supercells' structures, with our DFT code for their energies, our DFT code for the band edges and the permittivity, and pydefect 0.10.1 for the correction", "known_error": "This sort of defect wasn't checked systematically, but donors' levels deeper than 0.1 eV were 0.4 eV from measured ones on average, and anion vacancies' 0.6 eV, and localised holes were up to 0.8 eV too deep; formation energies were 0.5 eV off for Schottky and Frenkel pairs, nearly all in halides, and a like calculation of neutral oxygen vacancies was 0.8 eV off. All those tests but the oxygen vacancies' had VASP's energies for the supercells, and not our DFT code's. The cells weren't relaxed again in our DFT code, which would usually change the energies only slightly. A capture's relaxation and emission peak are more sensitive to that."}, "notes": ["The remaining notes are on the crystal's structure and ground state.", "The gap in r²SCAN is typically 20 to 30% too narrow, by our tests."], "caution": "Some of these results are doubtful; see the notes after them.", "structure": {"cell": {"a": 10.329, "b": 7.727, "c": 9.133}, "sites": [["Ca", "4a", 0.1144, 0.0027, 0], ["Ca", "4a", 0.1796, 0.4933, 0.0482], ["Ga", "4a", 0.094, 0.6853, 0.6717], ["Ga", "4a", 0.1166, 0.2838, 0.6729], ["Ga", "4a", 0.129, 0.6917, 0.3448], ["Ga", "4a", 0.1517, 0.2399, 0.3458], ["O", "4a", 0.0314, 0.4764, 0.6081], ["O", "4a", 0.0423, 0.2404, 0.8529], ["O", "4a", 0.047, 0.1729, 0.1944], ["O", "4a", 0.0921, 0.1338, 0.5157], ["O", "4a", 0.1798, 0.6578, 0.8443], ["O", "4a", 0.1974, 0.4706, 0.3193], ["O", "4a", 0.2058, 0.7455, 0.5223], ["O", "4a", 0.2037, 0.7946, 0.1789]], "relaxed_in": "r²SCAN", "starting_structure": "a measured one from the Crystallography Open Database"}, "values": {"host_band_gap_eV": 4.87, "stable_charges": null, "transition_levels": [{"charges": "+3/+2", "above_valence_band_eV": 0.95, "below_conduction_band_eV": 3.92}, {"charges": "+2/+1", "above_valence_band_eV": null, "below_conduction_band_eV": null}, {"charges": "+1/0", "above_valence_band_eV": null, "below_conduction_band_eV": null}, {"charges": "0/-1", "above_valence_band_eV": 1.82, "below_conduction_band_eV": 3.05, "kind": "hole localised at the defect"}], "formation_energy_with_fermi_level_at_valence_band_top_eV": {"+3": -0.41, "+2": null, "+1": null, "0": 2.49, "-1": 4.32}, "formation_energy_with_fermi_level_in_mid_gap_eV": 1.88, "growth_for_these_energies": {"favours_the_defect": "most", "chemical_potentials_from_elements_at_0_K_eV": {"Ca": -5.59, "Ga": -3.61}, "in_equilibrium_with": ["O₂ gas at 1000 K and 1 bar", "solid Ca₃Ga₄O₉ from the Materials Project"]}, "opposite_growth": {"chemical_potentials_from_elements_at_0_K_eV": {"Ca": -3.38, "Ga": -0.16}, "in_equilibrium_with": ["solid CaGa₄O₇ from the Materials Project", "solid GaO from our own calculations"], "adds_to_formation_energy_eV": 1.24}, "unpaired_electrons": {"+3": 0, "+2": null, "+1": 0, "0": 1, "-1": 0}, "capture_of_a_carrier": {"charge_before": 0, "captures": "electron", "zero_phonon_line_eV": 3.05, "relaxation_energy_eV": 1.4, "mean_phonon_energy_meV": 55, "huang_rhys_factor": 25.3, "classical_barrier_to_nonradiative_capture_eV": 0.48, "emission_peak_if_radiative_eV": 1.65, "emission_width_at_300_K_eV": 0.74}}, "ground_state": {"method": "r²SCAN", "program": "our DFT code", "energy_above_hull_meV_per_atom": 0, "magnetic_order": "none"}, "notes_on_the_results": {"notes": ["Charges from +3 to −1 were calculated, in a supercell of 112 atoms whose images lie 12.0 Å apart. There, at one mean-value k-point, away from Γ, VASP relaxed 25 defect structures with PBEsol, and then, with r²SCAN, the best at each charge that the defect held. A relaxation stops, often at its first step in the second functional, once it is predicted to gain under 4 meV more in the first or 8 meV in the second, and that gain is counted. One that runs out of steps may have up to 50 meV left. The size correction (after Kumagai and Oba) uses a static permittivity of 10.7 to 12.6 by axis. Of three sites it is on the one that is lowest at a charge of −1, by 0.35 and 0.84 eV in PBEsol. Its other charges were started only there, and on another site its levels may differ. Of the four sites that Ga has, only three were calculated.", "Aligned by the mean electrostatic potential, HSE06's valence-band top lies 0.78 eV below r²SCAN's, and its conduction-band bottom 0.34 eV above r²SCAN's, whose gap is 3.75 eV with the supercell's settings. Unless it is said below, a deep level stays put while those edges move, so its depth changes by that edge's shift.", "The formation energies and levels are from single points in our DFT code with r²SCAN, at the same k-point, on the structures that VASP relaxed: the perfect cell's and the defect's at charges of +3, +2, +1, 0 and −1, and also as the trapped hole distorts it. The elements' energies are our DFT code's too, as the chemical potentials are. The structures, the spins, the orbitals that decide which states count and the relaxation that follows a capture are VASP's. So are r²SCAN's own gap and band edges above, and the energy by which the perfect crystal traps a carrier, which therefore compares only roughly with the energies here.", "At the level (0/−1) the hole is localised on a pair of O that were 2.75 Å apart. Its energy is taken from the orbital that it empties, in the distorted cell with that orbital filled, since r²SCAN would spread it out, and moves with the valence-band top from r²SCAN to HSE06.", "At a charge of −1, it has 5 O at 2.17 to 2.49 Å, where Ga had 4 O at 1.83 to 1.86 Å, and lies 0.6 Å off the site. At a charge of +2, with one unpaired electron and 79% of the atoms' spin on two O, it has 7 O at 2.23 to 2.67 Å, where Ga had 4 O at 1.83 to 1.86 Å, and lies 1.2 Å off the site, and one O atom has moved 1.4 Å off its site, and two O have formed a bond of 1.38 Å. At a charge of +3, it has 6 O at 2.21 to 2.67 Å, where Ga had 4 O at 1.83 to 1.86 Å (of which 1 O is now 2.96 Å away), and lies 1.1 Å off the site, and one O atom has moved 1.9 Å off its site, and two O have formed a bond of 1.45 Å. At a charge of 0 the defect has the localised hole. It is shared by two O, which close from 2.75 to 2.40 Å and hold 55% and 32% of its orbital.", "At a charge of +1 it or the atoms near it can rearrange, but the best such structure that was found misses being stable by 0.77 eV where it comes nearest: it has 6 O at 2.22 to 2.65 Å, where Ga had 4 O at 1.83 to 1.86 Å, and lies 0.8 Å off the site, and one O atom has moved 2.4 Å off its site, and two O have formed a bond of 1.57 Å.", "At a charge of 0 the defect can capture an electron from the conduction-band bottom, which frees 3.05 eV. The atoms then move, by 3.4 amu^½ Å in mass-weighted distance, and give 1.40 eV to phonons, so the emission peaks at 1.65 eV. Of that relaxation, 0.37 eV is the correction for the cell's size, mostly for the ions' polarisation beyond it. The motion and its forces are only those within the cell. By the forces that set off that motion, the phonons' mean energy is 55 meV, and so the Huang–Rhys factor is 25. That makes the band 0.66 eV wide at half its height in the cold, and 0.74 eV at 300 K. The two states' parabolas cross 0.48 eV up, which is the classical barrier to capture without light. Any error in HSE06's gap passes into these energies. Stiff modes rule the phonons' mean energy, so the Huang–Rhys factor is a lower bound. In our tests in GaN, this method's emission peaks were 0.15 to 0.9 eV too low.", "The closed shell at a charge of +1 came out unstable beside a stable open one, from whose structure it wasn't started. So a lower form or spin of it may have been missed, and its energy and levels aren't settled. By this method a hole also traps itself in the perfect crystal, by 1.08 eV, so no more than the rest of its depth binds it to the defect.", "These numbers aren't settled, and are only for information. With the Fermi level at the valence-band top, the formation energy came out at 2.29 eV at a charge of +1.", "O₂ is taken as no richer than at 1000 K and 1 bar, and all else is at 0 K. With the Fermi level near enough to the valence-band top, or less than 0.55 eV below the conduction-band bottom, its energy is below zero, so it would form until it had pushed the Fermi level back. The supercell's shape and volume were held, and the strain around this Ca reaches its images, so the formation energies may be too high or too low.", "By this method, the last hole at a charge of +3 is bound hardly more deeply, if at all, than one that traps itself in the perfect crystal, which gains 1.08 eV with its self-interaction avoided. So it may belong or pass to the host, and that charge may not be stable. This Ca has no valence electron left to give once the defect's charge is −1, so at +3 the further holes are on the host's atoms. Only the nearest neighbours are listed, so longer bonds may be left out. HSE06 often makes so wide a gap too narrow, by a few tenths of an eV or, in the widest, by over 2 eV, so levels may lie further from one edge or both than is given, and one just inside the true gap may be missed. The edges' error also passes into the formation energies of charged states, and of those with a shallow or localised carrier.", "With two or more holes, this defect may have a lower structure than the search found, since two O atoms can then bond, and not every pair was tried. So the values that this is likeliest to change aren't given, and the others are for the structures that were found."]}, "run_times": {"this_property": ["Our DFT code, r²SCAN single point, 8 runs: from 32 s (56 atoms, 3×3×3 k-mesh) to 3.4 min (112 atoms, 1 k-point, spin-polarised, charged cell) on 4 vCPUs, summing to 11 min.", "Our DFT code, HSE06 single point (56 atoms, 8 k-points): 94 s on 32 vCPUs (AMD EPYC).", "Our DFT code, r²SCAN single point with band energies (56 atoms, 36 k-points, bands at 4 k-points): 30 s on 16 vCPUs (Intel Xeon).", "Our DFT code, r²SCAN single point with band energies (56 atoms, 36 k-points, bands at 12 k-points): 3.9 min on 4 vCPUs (Intel Xeon).", "Our DFT code, r²SCAN DFPT Γ-point phonons, permittivity and Born charges with their ground state (56 atoms, 3×3×3 k-mesh, further k-points of its own for the field's response): 15 min on 16 vCPUs (Intel Xeon).", "pydefect, finite-size charge corrections, 42 runs: 2 to 5 s each on 4 vCPUs, summing to 2.1 min.", "Its runs, timed or not, include those on the perfect crystal, and any on an element, but not those behind its hull of competing phases."]}}